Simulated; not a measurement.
{"material": "amorphous La₄₄Ti₂₆Ca₂₄W₆", "nominal_atomic_percent": {"Ca": 24.0, "La": 44.0, "Ti": 26.0, "W": 6.0}, "how_its_cells_were_made": "The learned potential PET-MAD-S 1.6 cooled 6 melts of about 100 atoms (starting temperature 1600 to 1900 K) at 18 to 21 K/ps, with its pressure corrected to DFT's, to 45% of their starting temperature, and then to 300 K in a few ps. VASP, in r²SCAN at one k-point, without spin, then relaxed each glass's atoms and volume at 0 K. So fast a quench leaves more disorder than a real glass has, and the composition may really crystallise or unmix.", "caution": "Some of these results are doubtful; see the notes after them.", "cell": "Number 3 of 6. One cell's values scatter about the glass's.", "atoms_in_the_cell": {"Ca": 24, "La": 44, "Ti": 26, "W": 6}, "structure": {"method": "A learned potential's quench, relaxed in r²SCAN by VASP.", "cubic_cell_side_angstrom": 14.726, "positions_angstrom": {"Ca": [[7.12, 7.13, 5.68], [13.19, 12.17, 13.55], [1.55, 4.13, 4.46], [2.07, 10.89, 0.21], [5.69, 7.58, 9.5], [4.41, 5.47, 2.89], [12.4, 3.95, 4.75], [10.31, 6.89, 3.5], [11.98, 14.72, 1.44], [10.74, 3.45, 1.59], [8.31, 4.6, 8.43], [9.0, 0.61, 3.74], [10.84, 1.51, 7.38], [3.07, 10.0, 8.29], [5.06, 2.38, 4.71], [3.38, 7.41, 5.96], [5.56, 12.28, 9.87], [13.4, 0.42, 5.06], [7.03, 7.73, 1.64], [1.73, 8.3, 2.64], [6.53, 6.12, 12.94], [8.82, 10.69, 9.85], [7.23, 4.15, 1.39], [8.51, 3.86, 4.92]], "La": [[13.04, 9.27, 4.11], [13.2, 6.42, 11.04], [1.54, 11.07, 11.3], [0.87, 14.37, 0.41], [14.4, 11.94, 2.86], [11.12, 10.04, 1.1], [7.09, 0.89, 7.31], [9.59, 7.24, 10.71], [4.75, 9.74, 12.35], [2.16, 0.17, 3.83], [6.6, 10.63, 6.74], [8.77, 12.9, 6.73], [14.41, 6.84, 5.49], [11.07, 12.25, 4.19], [14.35, 9.08, 7.94], [3.47, 7.11, 14.35], [14.15, 3.4, 8.11], [5.91, 13.47, 3.67], [14.52, 2.55, 1.85], [1.79, 7.76, 11.34], [12.53, 11.83, 6.92], [1.94, 1.77, 7.0], [3.7, 12.99, 6.47], [10.56, 6.89, 14.12], [13.95, 8.49, 13.9], [11.84, 13.49, 9.67], [13.77, 6.18, 1.69], [10.3, 9.28, 6.59], [1.41, 5.83, 8.51], [11.63, 6.2, 7.67], [9.09, 12.84, 0.72], [12.44, 10.18, 10.63], [9.1, 3.31, 12.81], [6.21, 3.13, 10.88], [8.48, 0.14, 10.25], [8.19, 10.67, 3.49], [4.58, 4.4, 7.85], [5.55, 10.9, 0.89], [11.29, 0.5, 12.72], [4.5, 0.87, 8.97], [13.1, 3.71, 13.47], [11.27, 3.73, 10.31], [8.15, 9.73, 13.34], [4.55, 10.08, 3.95]], "Ti": [[3.52, 2.17, 11.97], [1.71, 2.97, 13.79], [4.17, 3.99, 14.39], [0.68, 3.79, 11.16], [5.37, 14.68, 12.12], [7.29, 12.55, 12.68], [3.01, 2.41, 1.55], [14.7, 14.36, 8.18], [4.43, 12.56, 13.35], [8.34, 1.25, 0.56], [1.37, 1.24, 10.2], [1.58, 10.27, 5.22], [6.19, 2.02, 13.8], [3.77, 13.64, 1.32], [1.84, 4.78, 1.1], [2.31, 13.38, 9.5], [10.15, 11.95, 12.48], [0.89, 5.58, 13.29], [0.0, 13.69, 10.87], [5.54, 1.3, 1.66], [2.39, 14.18, 12.31], [6.21, 14.05, 0.1], [3.27, 4.9, 11.86], [0.7, 12.56, 5.97], [0.03, 1.09, 12.59], [13.4, 1.38, 10.26]], "W": [[3.84, 0.81, 14.22], [11.03, 9.44, 12.82], [2.88, 3.37, 9.75], [8.11, 0.15, 13.1], [2.45, 12.16, 3.69], [0.38, 11.91, 8.6]]}}, "density": {"method": "The volume that VASP's r²SCAN gave after the learned potential's quench.", "known_error": "Against 31 measured amorphous metals it was 3% high on average, and its root-mean-square error in a change was 9%.", "g_per_cm3": 4.9}, "resistivity": {"method": "Calculated by the Kubo–Greenwood formula, in r²SCAN without spin, by our plane-wave PAW DFT code, at 500 eV on a shifted 3×3×3 mesh. The formula's delta function is broadened to a half-width of 0.1 eV at 1/e of its height. The conductivity is averaged over the axes. The structure is VASP's relaxed one, with no thermal motion, so the temperature enters only by the Fermi function. Spin–orbit coupling, localisation beyond the cell, and a real sample's impurities, voids and surfaces are left out.", "known_error": "It narrowly missed our bar on 93 measured amorphous metals with under 40% of Mn, Fe and Co. It was about 10% low on average, and the root-mean-square error of the logarithm was 26% (32% among films), against 53% for one constant. By a split made afterwards, the 71 that are based on transition metals give 21% against 28%, with 83% of clearly different pairs in the right order, where our bar is 85%. All ten that measure over 300 µΩ cm came out at 0.4 to 0.7 of that. Only one of the 93 held nitrogen, and none was a boride or phosphide of an early transition metal.", "at_300_k_microohm_cm": 192.0, "at_other_broadenings_microohm_cm": {"0.05 eV": 197.0, "0.2 eV": 182.0, "0.4 eV": 172.0}, "notes_on_the_results": {"cautions": ["Among the checked alloys that were calculated at 100 to 200 µΩ cm, one constant did as well as this method (22%), so a small difference from another such alloy may not be real."]}}, "density_of_states": {"method": "Our sums over the same levels, in r²SCAN without spin, by our plane-wave PAW DFT code, each broadened by exp(−x²/s²) with s = 0.15 eV, and counting both spins.", "known_error": "It wasn't checked against measurements. A measured Sommerfeld coefficient is larger than the bare one, by the electrons' coupling to vibrations and spins.", "at_the_fermi_level_per_ev_and_atom": 1.2}, "notes_on_the_results": {"caution": ["Some or all of this alloy's cells have partly unmixed, into domains about as wide as a cell. So the values can depend on the cell's size, and needn't be a uniform glass's."]}, "run_times": ["r²SCAN ground state and Kubo–Greenwood sums in our DFT code (100 atoms): 277 s on 60 vCPUs (AMD EPYC)."]}